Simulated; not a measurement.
{"fragment": "CH3CCH", "formula": "C3H4", "face": "Al₃Sc(111)", "about": "Part of a network of reactions for the thermal atomic layer deposition of Al3Sc on itself. The slab was cut from the crystal at rev-vdW-DF2's lattice (a = 4.094 Å), and is 7.3 Å thick, with its lowest 50% of atoms held and Al and Sc outermost. In rev-vdW-DF2 it had the lowest surface energy of 9 endings of 5 low-index faces that aren't polar, each in its smallest cell, at chemical potentials midway between those of the film's equilibria with its two neighbouring solids. In rev-vdW-DF2's tests of this slab with Cl, CO and an adatom, a finer k-mesh than the energies' moved an energy of adsorption by up to 0.03 eV (2.3%), a wider cell (where the site was the same) by 0.04 eV (2.8%), and more held layers by 0.11 eV (7.6%), where the percentages are of those energies' mean size.", "method": "Plane-wave PAW DFT. rev-vdW-DF2 made the structures and vibrations, from starts that learned potentials proposed, and r²SCAN+rVV10, optB88-vdW and RPBE are single points on those structures. optB88-vdW is close kin to rev-vdW-DF2, so their agreement shows little, and RPBE has no dispersion, so it binds large fragments too weakly. A star marks what is adsorbed. Each fragment is alone in its cell on a clean face, where a film that grows is crowded and rough. Energies are electronic, with no zero-point energy unless they say so. The slab is Al48Sc16, with its lowest 32 atoms held, in a cell of 1.16 nm² by 25 Å, with a dipole correction. Its k-mesh is 2×2 shifted for structures and 3×3 shifted for energies, which are extrapolated from a Gaussian smearing of 0.2 eV. Each energy had a search for lower electronic states. rev-vdW-DF2's also tested for a magnet, and the other methods have spin only where it found one. Free molecules and solids were relaxed in rev-vdW-DF2 too, in cells and meshes of their own, and each method has one cutoff for them and the slab. Atoms count as bonded within 1.22 times the sum of their covalent radii plus 0.1 Å, and hollows of different stacking aren't told apart. Wavenumbers are with the slab held still, so by the reduced mass the stretch of a bond to one of its atoms is too low, by up to about half where that atom is much the lighter.", "search": "The learned potential PET-MAD relaxed 112 starts, which were made by docking it at random sites. It then tried 64 changes to the lowest. Another learned potential relaxed 144 more starts. DFT relaxed 5 of the proposed structures.", "known_errors": ["Against 9 binding energies of H, O and small molecules on Ru, Rh and Ir, derived from measurements, the mean absolute error was 0.33 eV (29% of the mean size) in rev-vdW-DF2, 0.49 (43%) in r²SCAN+rVV10, 0.33 (29%) in optB88-vdW and 0.29 (25%) in RPBE. In rev-vdW-DF2, all of them were too strong. RPBE's error is mostly that of NH₃ and two alkanes, which it binds too weakly or not at all. In rev-vdW-DF2, 7 differences between them of over 0.2 eV (0.61 on average) were 25% off, and 100% had the right sign. So rev-vdW-DF2 missed our pass mark (0.2 eV and 25%, with differences under 50% off and 85% right in sign). Trends between faces are barely tested. No measured case had a halogen, a precursor or a large ligand, or was on Mo or a compound.", "A random 75 early fragments were searched again, about three times as hard and from another seed. In rev-vdW-DF2 that found a state over 0.1 eV lower (3% of a mean formation energy) in 6 of them, by at most 0.8 eV. The larger ones among them had had about 50 to 65 starts on PET-MAD, where later ones have 112."], "adsorption_energy_eV": {"reaction": "CH3CCH(g) → CH3CCH*", "rev-vdW-DF2": -2.22, "r²SCAN+rVV10": -2.37, "optB88-vdW": -2.24, "RPBE": -1.42, "range": "0.95 eV, 46% of their mean size (0.15 eV without RPBE)", "signs": "agree"}, "formation_energy_eV": {"reaction": "3 CH4(g) → CH3CCH* + 4 H2(g)", "rev-vdW-DF2": 2.61, "r²SCAN+rVV10": 2.94, "optB88-vdW": 2.53, "RPBE": 3.54, "range": "1.01 eV, 35% of their mean size (0.41 eV without RPBE)", "signs": "agree"}, "desorption": {"about": "Whole, by detailed balance with an ideal gas, assuming that every collision sticks with no barrier, on 15 sites a nm². It may react sooner. The adsorbate's atoms vibrate harmonically on a rigid slab, with imaginary modes and those under 50 cm⁻¹ raised to that, which understates the entropy of what is loosely bound.", "°C": [200, 300, 400], "rev-vdW-DF2_zero_point_change_on_adsorbing_eV": 0.04, "free_energy_of_adsorption_at_10_Pa_eV": {"rev-vdW-DF2": [-0.94, -0.68, -0.43], "r²SCAN+rVV10": [-1.09, -0.83, -0.57], "optB88-vdW": [-0.96, -0.7, -0.44], "RPBE": [-0.15, 0.11, 0.37]}, "log10_rate_constant_per_s": {"rev-vdW-DF2": [-5.9, -1.9, 0.8], "r²SCAN+rVV10": [-7.5, -3.2, -0.3], "optB88-vdW": [-6.1, -2.1, 0.7], "RPBE": [2.5, 5.1, 6.8], "range": [10.0, 8.3, 7.1], "range_without_RPBE": [1.6, 1.3, 1.1]}}, "in_rev-vdW-DF2": {"bonded": "C to 1 Al and 1 Sc (×2)", "bonds_to_the_slab_Å": {"C1–Al(s)": [2.02], "C1–Sc(s)": [2.4], "C3–Al(s)": [2.05], "C3–Sc(s)": [2.46]}, "own_bonds_Å": {"C1–H2": 1.1, "C1–C3": 1.37, "C3–C4": 1.51, "C4–H5": 1.1, "C4–H6": 1.1, "C4–H7": 1.1}, "bader_charge_e": -1.58, "bader_charges_e": {"C1": -0.86, "H2": 0.02, "C3": -0.77, "C4": 0.02, "H5": 0.01, "H6": -0.01, "H7": 0.01}, "work_function_eV": {"clean": 4.43, "with_it": 4.22}, "d_band_centre_of_the_bonded_atoms_when_clean_eV": 1.95, "largest_move_of_a_slab_atom_Å": 0.17, "wavenumbers_cm-1": "101 109 154 228 268 349 354 571 756 922 982 1000 1130 1338 1391 1420 1427 2907 2924 2965 2979", "poses_and_their_eV_above_it_on_the_structures_mesh": [["C to 1 Al and 1 Sc (×2)", 0.0], ["C to 1 Al and 1 Sc (×2)", 0.02], ["C to 2 Al and 1 Sc (×2); C to 1 Sc", 0.08]], "structure_Å": "C1 0.00 0.00 1.55; H2 -0.11 0.64 2.45; C3 0.67 -1.19 1.62; C4 1.25 -1.74 2.90; H5 0.47 -2.30 3.45; H6 2.09 -2.43 2.73; H7 1.59 -0.93 3.56; Sc(s) 1.70 0.19 -0.14; Al(s) -1.26 0.30 -0.01; Al(s) 0.33 -2.43 0.02"}, "run_times": ["a search for a fragment's poses with the learned potential PET-MAD (71 atoms): 315 s on 16 vCPUs (Intel Xeon).", "relaxations with a learned potential, and not DFT (71 atoms): 10 s on one shared H100.", "rev-vdW-DF2 relaxation of a slab, 6 runs (64 to 71 atoms): 17 to 77 s each on 16 vCPUs (AMD EPYC).", "rev-vdW-DF2 single point on a slab, with a search for lower electronic states, 3 runs (64 to 71 atoms): 14 to 139 s each on 16 vCPUs (AMD EPYC).", "r²SCAN+rVV10 single point on a slab, with a search for lower electronic states, 2 runs (64 to 71 atoms): 59 to 73 s each on 16 vCPUs (AMD EPYC).", "optB88-vdW single point on a slab, with a search for lower electronic states, 2 runs (64 to 71 atoms): 23 to 37 s each on 16 vCPUs (AMD EPYC).", "RPBE single point on a slab, with a search for lower electronic states, 2 runs (64 to 71 atoms): 12 to 32 s each on 16 vCPUs (AMD EPYC, Intel Xeon).", "rev-vdW-DF2 force constants of an adsorbate by finite differences in the DFT code, 2 runs (71 atoms): 143 to 199 s each on 16 vCPUs (AMD EPYC)."]}